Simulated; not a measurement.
{"formula": "BaBrCl", "space_group": "Pnma", "property": "surface energy and band edges", "of": {"face": "(0 0 1)", "termination": "Cl, with Ba at 0.55 Å beneath it as cut"}, "method": {"name": "r²SCAN+rVV10 on a slab, with HSE06 for the band edges that are marked so", "program": "dft", "known_error": "In our tests on ten faces, ionisation energies were on average 0.4 eV off in HSE06 and 0.8 in r²SCAN, and up to 1.1 and 1.7 too low (MgO), and seven faces' affinities 0.3 and 0.4 eV off on average, and up to 0.9 and 1.2; the surface energy is untested."}, "notes": ["The band edges are the crystal's own, and leave out the face's states in the gap.", "The cut breaks 5.1 Ba–Br (3.20 Å) bonds per nm², besides 10.3 Ba–Cl (3.94 Å) contacts, for the two new faces together.", "The slab is bare and stoichiometric. A learned potential (PET-OMat) chose its cut and starting positions, from which r²SCAN+rVV10 relaxed it, with its middle held. A reconstruction may have been missed.", "The remaining notes are on the crystal's structure and ground state.", "The gap of a halide in r²SCAN+rVV10 is typically 25 to 35% too narrow, by our tests."], "caution": "Some of these results are doubtful; see the notes after them.", "structure": {"cell": {"a": 7.928, "b": 4.918, "c": 9.944}, "sites": [["Ba", "4c", 0.23, 0.25, 0.1059], ["Br", "4c", 0.1432, 0.25, 0.4202], ["Cl", "4c", 0.5156, 0.25, 0.661]], "relaxed_in": "r²SCAN+rVV10", "starting_structure": "a calculated one from the Materials Project", "slab": {"atoms": 36, "thickness_A": 29.8, "surface_cell": {"a": 4.92, "b": 7.93, "gamma": 90.0}}}, "values": {"surface_energy_J_per_m2": 0.3, "ionisation_energy_eV": 6.45, "electron_affinity_eV": 1.24, "ionisation_energy_hse06_eV": 6.93, "electron_affinity_hse06_eV": 0.96, "gap_at_face_eV": 5.09, "empty_surface_states_below_conduction_bottom_eV": 0.12, "tensile_surface_stress_averaged_over_directions_N_per_m": -0.2, "outer_atoms_move_out_from_slab_middle_A": {"Cl": 0.05}}, "ground_state": {"method": "r²SCAN+rVV10", "program": "dft", "energy_above_hull_meV_per_atom": 82, "magnetic_order": "none"}, "notes_on_the_results": {"notes": ["The lowest of the face's empty states lies only 1.36 eV under the vacuum level, and so may reach well outside the face.", "The remaining notes are on the crystal's structure and ground state.", "The crystal lies 82 meV per atom above another structure of this formula, one from the Materials Project in space group Pnma too but with its atoms arranged differently."]}, "run_times": {"this_property": ["The learned potential PET-OMat, first guess at the structure, which DFT may not use (12 atoms): 9 s on 4 vCPUs (Intel Xeon).", "The learned potential PET-OMat, screening and relaxations of candidate slabs, 3 runs (at most 128 atoms): from 46 s (1 face) to 4.2 min (13 faces) on 16 vCPUs (AMD EPYC), summing to 6.1 min.", "r²SCAN+rVV10 relaxation in a fixed cell (24 atoms, 12 k-points, cell with vacuum, 6 steps): 48 s on 4 vCPUs (AMD EPYC).", "r²SCAN+rVV10 relaxation in a fixed cell, 7 runs (cell with vacuum): from 14 s (24 atoms, 8 k-points, 6 steps) to 35 s (36 atoms, 12 k-points, 5 steps) on 16 vCPUs (AMD EPYC), summing to 2.6 min.", "r²SCAN+rVV10 single point, 8 runs: from 5 s (12 atoms, 45 k-points) to 34 s (24 atoms, 15 k-points, cell with vacuum) on 4 vCPUs, summing to 2.3 min.", "r²SCAN+rVV10 single point, 7 runs (cell with vacuum): from 6 s (24 atoms, 15 k-points) to 22 s (24 atoms, 10 k-points) on 16 vCPUs, summing to 98 s.", "r²SCAN+rVV10 single point with band energies, 4 runs (36 atoms, cell with vacuum): from 29 s to 53 s (both of those: 10 k-points, bands at 18 k-points) on 16 vCPUs, summing to 2.9 min.", "r²SCAN+rVV10 single point with band energies, 2 runs (12 atoms, bands at 1 k-point): 7 s (16 k-points) and 8 s (45 k-points) on 4 vCPUs (Intel Xeon).", "HSE06 single point with band energies (12 atoms, 16 k-points, bands at 1 k-point): 10 s on 16 vCPUs (AMD EPYC).", "HSE06 single point, 4 runs (24 atoms, cell with vacuum): from 24 s to 49 s (both of those: 3 k-points) on 16 vCPUs, summing to 2.4 min.", "Together these used 4.4 vCPU-hours.", "These runs were for 4 cuts of its faces together."]}}